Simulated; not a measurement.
{"film": "amorphous In–Zn oxide (In:Zn = 1:1)", "defect": "one H in an oxygen vacancy", "method": "Plane-wave PAW DFT in VASP 6.6.1, with the potentials In_d, Ga_d_GW, Zn, O and H, at 450 eV, in a periodic amorphous cell of about 72 metal atoms, made self-consistent at the one k-point (¼, ¼, ¼). Each run begins with a rough one in PBEsol, which in a charged cell gives a BRMIX warning, as it starts from neutral atoms. Every run is a single point at a structure that r²SCAN relaxed in our DFT code, in a cell that a learned potential had quenched. A defect's structure is a minimum from a search about one site. It needn't be the lowest there, nor its charge the stable one. The cell has one defect for about 100 O, and a uniform background cancels any charge. Its O are matched to the perfect film's by the least movement, which also names any vacant site, and a distance from the defect is from the nearest of that site and its H. r²SCAN and LAK are meta-GGAs, and HSE06 is a screened hybrid. A hyperfine coupling, as ESR or ENDOR sees it, is between the cell's one unpaired electron and a nucleus, with the atoms at rest, scalar relativity and no spin–orbit coupling. It has an isotropic (Fermi contact) part and a dipolar one, and its principal values include both. The core's polarisation is included for O, and left out for the metals. The nuclear g-factors are 5.586 for ¹H, −0.758 for ¹⁷O, 1.231 for ¹¹⁵In, 1.344 for ⁶⁹Ga and 0.350 for ⁶⁷Zn, from PySCF's table. An atom's spin is that within its own sphere, so the atoms' spins add up to less than one, and H's small sphere holds only about 37% of a neutral H atom's. The spread is the share of the atoms over which the spin lies, by the participation ratio of their spins' sizes. The pattern's standard deviation is that in field of all the ESR lines together, resolved splittings included, from the couplings of all the cell's In, Ga and H, taken as those isotopes, over all directions, at a g of 2 and in a much greater field. It isn't one line's width, and where one nucleus gives most of it, ESR may see separate lines. In, Ga and Zn count as bonded to O within 2.65, 2.35 and 2.5 Å, and to H within 2.45, 2.2 and 2.25, and H to O within 1.3.", "film's_making": "The film is modelled by 7 cubic, periodic and stoichiometric cells of 162 atoms, with no surface and no hydrogen of their own. A learned potential cooled each from a melt, at 10 K/ps from 1,900 to 700 K, at no pressure. 5 more of this film's cells were dropped for beginning to crystallise. r²SCAN relaxed the cells to zero pressure, though a cube keeps a shear stress of about 1 GPa, and aged them: it put a vacancy (neutral, and +2) or a proton at each O, or a hydride beside each metal atom, relaxed, undid that and relaxed again, and kept any form that was over 0.04 eV lower with no O–O or metal–metal bond. A wider search can still find lower ones. A sputtered or ALD film isn't made so, and its structure may differ.", "known_errors": "Such a form is almost never the stable one, and many sites have none. Of about 2,100, 99% lay over the mean of the two neighbouring charges in HSE06, and a neutral H atom by 1.7 to 3.2 eV. In eight small radicals in r²SCAN, each element's largest principal values were on average within 3% of those of PySCF with all electrons. In another, whose spin lies in a p orbital of O, r²SCAN's isotropic part there was 50% too large, and HSE06's 4%. At a Zn with spin in its d shell, the core's term that is left out can exceed the isotropic coupling. In six defects' cells in r²SCAN, four k-points moved the largest isotropic coupling by at most 3%, though in three the gap closed, so a larger cell, which wasn't tried, might not hold the electron so. LAK's and HSE06's values are at r²SCAN's structure, and would differ at their own. No second code has repeated a film.", "lab_check": "Against the largest principal values at ten nuclei, of interstitial Zn in ZnSe, H in CaF₂, muonium in MgO and the radicals ZnH, GaO and InO, HSE06's median miss was 5%, with eight within 30%, which passes our bars of 15% and three quarters. r²SCAN's was 5%, and LAK's 6%. But the only Ga and In among them, in GaO and InO, were 46 and 68% too small in HSE06, 30 and 44% in r²SCAN, and 10 and 12% in LAK. We found no measured coupling of a vacancy, or in a film.", "series": "Hyperfine couplings: single H atoms in oxygen vacancies in amorphous In–Zn oxide (In:Zn = 1:1)", "cell": {"name": "cell 6, site 148", "atoms_with_no_defect": "In36 Zn36 O90", "side_Å": 12.78, "film's_density_g/cm³": 6.32}, "charge": "0", "hydrogen_is": "H on metal", "metals_about_the_vacant_site_in_the_perfect_film": "In2Zn2", "atoms_within_4_Å_of_the_defect_or_described_below,_by_their_numbers_in_this_cell,_xyz_in_Å": "the vacant site: -0.43 -0.10 -0.43; H 161: 0.00 0.00 0.00; Zn 43: -0.28 -0.80 1.56; In 5: 0.89 1.30 -0.96; O 156: -0.68 0.39 -2.24; In 32: -0.14 -1.80 -1.76; Zn 40: -2.34 0.73 -1.45; O 98: 1.00 0.92 1.97; O 105: -0.56 -2.43 0.41; O 80: 1.99 -1.39 -1.56; Zn 39: -2.53 -2.10 0.13; O 107: -3.43 -0.29 -0.24; O 114: -1.91 0.20 2.33; O 85: -2.18 2.40 -0.15; O 130: -2.28 -2.22 -1.87; O 153: 0.78 3.21 -0.11; Zn 69: -0.65 1.52 2.95; O 133: 3.04 1.27 -0.94; Zn 49: 2.14 -0.32 2.90; In 3: -3.41 1.26 1.18; O 118: 0.42 -1.39 3.38; O 78: 0.23 -1.50 -3.85; In 7: 1.71 2.90 1.70; O 73: 1.33 2.21 -2.91; O 152: 3.46 -0.81 1.54; In 9: 0.22 0.79 -4.17; In 0: -4.04 1.27 -3.89; In 18: -4.31 -1.71 -6.37; In 11: -3.65 3.47 -1.46; O 119: -5.33 0.05 -2.67; O 122: -4.66 3.36 -3.32", "about_this_form": ["In r²SCAN this form's highest filled level lies over the conduction edge or within 0.3 eV of it, so in a larger cell the band may take its electrons."], "electrons": "one more than O²⁻, OH⁻, H⁻ and H₂ need", "spin's_spread": {"r²SCAN": 0.069, "LAK": 0.063, "HSE06": 0.057}, "atom_with_the_most_spin_in_its_sphere": {"r²SCAN": "In 0", "LAK": "In 0", "HSE06": "In 0"}, "nuclei,_which_are_any_H_and_the_atoms_with_the_most_spin_or_contact_density": [{"nucleus": "¹H of atom 161", "neighbours_(and_how_many_O_each_metal_has)": "Zn at 1.77 Å (4 O), In at 1.84 Å (4 O); nearest O at 2.38 and 2.39 Å", "spin_in_s,_p_and_d": {"r²SCAN": "0.006 0.000 0.000", "LAK": "0.005 0.000 0.000", "HSE06": "0.004 0.000 0.000"}, "isotropic_coupling_MHz": {"r²SCAN": 22.8, "LAK": 17.6, "HSE06": 15.6}, "principal_values_MHz": {"r²SCAN": [21.9, 22.3, 24.2], "LAK": [16.6, 17.1, 19.1], "HSE06": [14.7, 15.1, 17.1]}}, {"nucleus": "¹¹⁵In of atom 0", "neighbours": "O at 2.11, 2.15, 2.26, 2.31 and 2.38 Å; nearest metal Zn at 2.92 Å", "from_the_defect_Å": 5.19, "in_the_perfect_film": "O at 2.08, 2.10, 2.15, 2.24 and 2.26 Å; nearest metal Zn at 2.96 Å", "moved_from_there_Å": 0.23, "spin_in_s,_p_and_d": {"r²SCAN": "0.063 0.057 0.012", "LAK": "0.066 0.065 0.010", "HSE06": "0.077 0.059 0.013"}, "isotropic_coupling_MHz": {"r²SCAN": 1910, "LAK": 1907, "HSE06": 2131}, "principal_values_MHz": {"r²SCAN": [1840, 1846, 2043], "LAK": [1830, 1835, 2056], "HSE06": [2055, 2060, 2279]}}, {"nucleus": "⁶⁷Zn of atom 40", "neighbours": "O at 1.87, 1.93 and 2.12 Å; nearest metal In at 2.90 Å", "from_the_defect_Å": 2.32, "in_the_perfect_film": "O at 1.87, 1.95, 1.97 and 2.19 Å; nearest metal In at 2.86 Å", "moved_from_there_Å": 0.37, "spin_in_s,_p_and_d": {"r²SCAN": "0.025 0.038 0.017", "LAK": "0.026 0.041 0.016", "HSE06": "0.028 0.039 0.014"}, "isotropic_coupling_MHz": {"r²SCAN": 113, "LAK": 109, "HSE06": 117}, "principal_values_MHz": {"r²SCAN": [102, 108, 128], "LAK": [97, 103, 127], "HSE06": [107, 112, 133]}}, {"nucleus": "¹⁷O of atom 119", "neighbours_(and_how_many_O_each_metal_has)": "Zn at 1.97 Å (4 O), In at 2.15 Å (5 O), In at 2.22 Å (6 O), In at 2.28 Å (5 O)", "from_the_defect_Å": 5.39, "in_the_perfect_film": "Zn at 1.97 Å (4 O), In at 2.15 Å (5 O), In at 2.22 Å (6 O), In at 2.32 Å (5 O)", "moved_from_there_Å": 0.12, "spin_in_s,_p_and_d": {"r²SCAN": "0.006 0.062 0.000", "LAK": "0.006 0.063 0.000", "HSE06": "0.006 0.063 0.000"}, "isotropic_coupling_MHz": {"r²SCAN": -49.1, "LAK": -50.6, "HSE06": -52.2}, "principal_values_MHz": {"r²SCAN": [-37.1, -37.2, -72.9], "LAK": [-39.1, -39.2, -73.4], "HSE06": [-39.6, -39.8, -77.4]}}, {"nucleus": "¹⁷O of atom 122", "neighbours_(and_how_many_O_each_metal_has)": "In at 2.12 Å (5 O), In at 2.24 Å (6 O), In at 2.26 Å (5 O), In at 2.30 Å (6 O)", "from_the_defect_Å": 6.18, "in_the_perfect_film": "In at 2.13 Å (5 O), In at 2.19 Å (5 O), In at 2.26 Å (5 O), In at 2.34 Å (6 O)", "moved_from_there_Å": 0.18, "spin_in_s,_p_and_d": {"r²SCAN": "0.006 0.059 0.000", "LAK": "0.006 0.062 0.000", "HSE06": "0.007 0.060 0.000"}, "isotropic_coupling_MHz": {"r²SCAN": -54.0, "LAK": -55.7, "HSE06": -58.5}, "principal_values_MHz": {"r²SCAN": [-42.3, -42.7, -77.1], "LAK": [-44.6, -44.7, -77.9], "HSE06": [-45.8, -46.5, -83.2]}}, {"nucleus": "¹¹⁵In of atom 11", "neighbours": "O at 2.03, 2.12, 2.14, 2.21 and 2.24 Å; nearest metal Zn at 3.04 Å", "from_the_defect_Å": 4.92, "in_the_perfect_film": "O at 2.02, 2.13, 2.17, 2.20 and 2.20 Å; nearest metal Zn at 3.17 Å", "moved_from_there_Å": 0.16, "spin_in_s,_p_and_d": {"r²SCAN": "0.002 0.004 0.005", "LAK": "0.001 0.003 0.006", "HSE06": "0.003 0.004 0.005"}, "isotropic_coupling_MHz": {"r²SCAN": 71, "LAK": 31, "HSE06": 91}, "principal_values_MHz": {"r²SCAN": [61, 63, 89], "LAK": [20, 22, 51], "HSE06": [79, 81, 111]}}, {"nucleus": "¹¹⁵In of atom 18", "neighbours": "O at 2.11, 2.12, 2.17, 2.19 and 2.30 Å; nearest metal In at 3.17 Å", "from_the_defect_Å": 7.27, "in_the_perfect_film": "O at 2.09, 2.12, 2.13, 2.16 and 2.35 Å; nearest metal In at 3.16 Å", "moved_from_there_Å": 0.05, "spin_in_s,_p_and_d": {"r²SCAN": "0.004 0.002 0.000", "LAK": "0.004 0.002 0.000", "HSE06": "0.004 0.002 0.000"}, "isotropic_coupling_MHz": {"r²SCAN": 125, "LAK": 101, "HSE06": 113}, "principal_values_MHz": {"r²SCAN": [122, 123, 131], "LAK": [98, 98, 107], "HSE06": [110, 110, 119]}}], "ESR_pattern's_standard_deviation_mT": {"whole": {"r²SCAN": 197.1, "LAK": 196.5, "HSE06": 219.7}, "without_the_nucleus_that_adds_most": {"r²SCAN": 19.0, "LAK": 14.0, "HSE06": 18.1}}, "run_times": ["r²SCAN single point with spin, and hyperfine couplings, in VASP (162 atoms): 1,569 s on 16 vCPUs (Intel Xeon).", "LAK single point with spin, and hyperfine couplings, in VASP (162 atoms): 1,889 s on 16 vCPUs (Intel Xeon).", "HSE06 single point with spin, and hyperfine couplings, in VASP (162 atoms): 2,945 s on 32 vCPUs (Intel Xeon)."]}